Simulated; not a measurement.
{"fragment": "Al(CH3CH(CH2)CH3)2(CH3)", "formula": "AlC9H21", "abbreviations": {"CH3CH(CH2)CH3": "isobutyl, C4H9"}, "face": "γ-TiAl(110)", "about": "Part of a network of reactions for the thermal atomic layer deposition of TiAl on itself. The slab was cut from the crystal at rev-vdW-DF2's lattice (a = 2.808, c = 4.064 Å), and is 8.4 Å thick, with its lowest 57% of atoms held and Al outermost. Its indices are those of the usual four-atom cell, whose a is √2 times that one. In rev-vdW-DF2 it had the lowest surface energy, by only 1 to 3%, of 8 endings of 5 low-index faces that aren't polar, each in its smallest cell, at chemical potentials midway between those of the film's equilibria with its two neighbouring solids. In rev-vdW-DF2's tests of this slab with Cl, CO and an adatom, a finer k-mesh than the energies' moved an energy of adsorption by up to 0.02 eV (1.3%), a wider cell (where the site was the same) by 0.02 eV (1.4%), and more held layers by 0.09 eV (6.0%), where the percentages are of those energies' mean size. The film is taken to be this form of the crystal, though it may grow in another, or be amorphous. The clean slab has no moment in rev-vdW-DF2, but r²SCAN+rVV10 has a magnetic state that is 5 meV an atom lower, which isn't used.", "method": "Plane-wave PAW DFT. rev-vdW-DF2 made the structures and vibrations, from starts that learned potentials proposed, and r²SCAN+rVV10, optB88-vdW and RPBE are single points on those structures. optB88-vdW is close kin to rev-vdW-DF2, so their agreement shows little, and RPBE has no dispersion, so it binds large fragments too weakly. A star marks what is adsorbed. Each fragment is alone in its cell on a clean face, where a film that grows is crowded and rough. Energies are electronic, with no zero-point energy unless they say so. The slab is Al64Ti48, with its lowest 64 atoms held, in a cell of 1.83 nm² by 27.5 Å, with a dipole correction. Its k-mesh is 2×2 shifted for structures and 2×2 shifted for energies, which are extrapolated from a Gaussian smearing of 0.2 eV. Each energy had a search for lower electronic states. rev-vdW-DF2's also tested for a magnet, and the other methods have spin only where it found one. Free molecules and solids were relaxed in rev-vdW-DF2 too, in cells and meshes of their own, and each method has one cutoff for them and the slab. Atoms count as bonded within 1.22 times the sum of their covalent radii plus 0.1 Å, and hollows of different stacking aren't told apart. Wavenumbers are with the slab held still, so by the reduced mass the stretch of a bond to one of its atoms is too low, by up to about half where that atom is much the lighter.", "search": "The learned potential PET-MAD relaxed 112 starts, which were made by docking it at random sites. It then tried 96 changes to the lowest. Another learned potential relaxed 144 more starts. DFT relaxed 4 of the proposed structures.", "known_errors": ["Against 9 binding energies of H, O and small molecules on Ru, Rh and Ir, derived from measurements, the mean absolute error was 0.33 eV (29% of the mean size) in rev-vdW-DF2, 0.49 (43%) in r²SCAN+rVV10, 0.33 (29%) in optB88-vdW and 0.29 (25%) in RPBE. In rev-vdW-DF2, all of them were too strong. RPBE's error is mostly that of NH₃ and two alkanes, which it binds too weakly or not at all. In rev-vdW-DF2, 7 differences between them of over 0.2 eV (0.61 on average) were 25% off, and 100% had the right sign. So rev-vdW-DF2 missed our pass mark (0.2 eV and 25%, with differences under 50% off and 85% right in sign). Trends between faces are barely tested. No measured case had a halogen, a precursor or a large ligand, or was on Mo or a compound.", "In all 26 whole reactions that were checked against tabulated enthalpies (of metal halides, carbonyls and RuO₄), all four methods put the way from the gaseous precursor to the film too far uphill, by a mean 1.6 to 1.9 eV a molecule (47% to 57% of the mean size). Their spread doesn't show this error, and how it's shared among the steps is unknown.", "A random 75 early fragments were searched again, about three times as hard and from another seed. In rev-vdW-DF2 that found a state over 0.1 eV lower (3% of a mean formation energy) in 6 of them, by at most 0.8 eV. The larger ones among them had had about 50 to 65 starts on PET-MAD, where later ones have 112."], "first_starts_that_became_something_else_on_PET-MAD": {"Al(CH3CH(CH2)CH3)(CH3)* + CH3CH(CH2)CH3*": 28, "Al(CH3CH(CH2)CH3)2* + CH3*": 5}, "adsorption_energy_eV": {"reaction": "Al(CH3CH(CH2)CH3)2(CH3)(g) → Al(CH3CH(CH2)CH3)2(CH3)*", "rev-vdW-DF2": -1.21, "r²SCAN+rVV10": -1.39, "optB88-vdW": -1.23, "RPBE": 0.26, "range": "1.65 eV, 161% of their mean size (0.18 eV without RPBE)", "signs": "differ, but only by RPBE's"}, "formation_energy_eV": {"reaction": "Al(solid) + 9 CH4(g) → Al(CH3CH(CH2)CH3)2(CH3)* + 7.5 H2(g)", "rev-vdW-DF2": 4.67, "r²SCAN+rVV10": 5.2, "optB88-vdW": 4.44, "RPBE": 7.38, "range": "2.94 eV, 54% of their mean size (0.76 eV without RPBE)", "signs": "agree"}, "desorption": {"about": "Whole, by detailed balance with an ideal gas, assuming that every collision sticks with no barrier, on 15 sites a nm². It may react sooner. The adsorbate's atoms vibrate harmonically on a rigid slab, with imaginary modes and those under 50 cm⁻¹ raised to that, which understates the entropy of what is loosely bound.", "°C": [200, 300, 400], "rev-vdW-DF2_zero_point_change_on_adsorbing_eV": 0.01, "free_energy_of_adsorption_at_10_Pa_eV": {"rev-vdW-DF2": [0.35, 0.67, 0.98], "r²SCAN+rVV10": [0.17, 0.49, 0.81], "optB88-vdW": [0.33, 0.65, 0.96]}, "log10_rate_constant_per_s": {"rev-vdW-DF2": [7.5, 9.6, 11.1], "r²SCAN+rVV10": [5.6, 8.1, 9.8], "optB88-vdW": [7.3, 9.4, 10.9], "range": [1.9, 1.5, 1.3]}, "unbound_at_this_structure_or_too_weakly_bound_for_a_rate_in": ["RPBE"]}, "in_rev-vdW-DF2": {"bonded": "Al to 2 Al and 1 Ti; C to 1 Al (×2)", "bonds_to_the_slab_Å": {"Al1–Al(s)": [2.69, 2.75], "Al1–Ti(s)": [2.98], "C2–Al(s)": [2.42], "C28–Al(s)": [2.21]}, "own_bonds_Å": {"Al1–C2": 2.13, "C2–C5": 1.55, "C5–C7": 1.53, "C5–C11": 1.53, "Al1–C15": 2.02, "C15–C18": 1.53, "C18–C20": 1.53, "C18–C24": 1.53, "Al1–C28": 2.21}, "bader_charge_e": -0.8, "bader_charges_e": {"Al1": 1.68, "C2": -0.77, "C5": 0.08, "C7": 0.01, "C11": 0.03, "C15": -0.64, "C18": 0.07, "C20": 0.02, "C24": 0.01, "C28": -0.89}, "work_function_eV": {"clean": 4.27, "with_it": 4.08}, "d_band_centre_of_the_bonded_atoms_when_clean_eV": 1.13, "largest_move_of_a_slab_atom_Å": 0.18, "wavenumbers_cm-1": "41 52 55 61 83 84 85 109 116 154 168 181 192 212 219 234 241 266 271 278 316 339 376 385 396 411 415 502 535 546 592 632 647 806 808 889 901 929 931 936 942 989 1003 1047 1063 1142 1146 1153 1160 1183 1188 1195 1283 1294 1309 1311 1342 1347 1360 1368 1377 1382 1390 1400 1422 1432 1433 1436 1441 1446 1450 1455 2743 2819 2829 2851 2867 2892 2900 2905 2914 2914 2937 2949 2957 2975 2978 2979 2983 2989 2995 3014 3026", "poses_and_their_eV_above_it_on_the_structures_mesh": [["Al to 2 Al and 1 Ti; C to 1 Al (×2)", 0.0], ["Al to 2 Al and 1 Ti; C to 1 Al (×2)", 0.03], ["Al to 2 Al and 1 Ti; C to 1 Al (×2)", 0.09]], "structure_Å": "Al1 0.00 0.00 1.69; C2 -1.77 -0.81 2.54; H3 -2.36 -1.65 2.09; H4 -1.19 -1.41 3.27; C5 -2.77 0.09 3.30; H6 -2.97 1.00 2.69; C7 -4.11 -0.62 3.52; H8 -4.84 0.03 4.03; H9 -4.57 -0.94 2.56; H10 -3.97 -1.53 4.13; C11 -2.21 0.53 4.65; H12 -2.07 -0.34 5.31; H13 -2.89 1.23 5.16; H14 -1.23 1.03 4.56; C15 1.52 -0.51 2.92; H16 2.30 0.26 2.75; H17 1.14 -0.29 3.95; C18 2.18 -1.89 2.93; H19 2.45 -2.14 1.88; C20 3.49 -1.90 3.73; H21 4.19 -1.15 3.35; H22 3.98 -2.89 3.68; H23 3.30 -1.67 4.79; C24 1.23 -2.98 3.43; H25 0.33 -3.07 2.81; H26 0.90 -2.76 4.46; H27 1.72 -3.97 3.44; C28 -0.07 2.11 2.35; H29 0.37 3.11 2.17; H30 0.46 1.78 3.25; H31 -1.13 2.30 2.59; Ti(s) 0.29 -0.27 -1.26; Al(s) 0.33 2.20 0.18; Al(s) -2.02 -1.06 0.15"}, "run_times": ["a search for a fragment's poses with the learned potential PET-MAD (143 atoms): 1,677 s on 16 vCPUs (AMD EPYC).", "relaxations with a learned potential, and not DFT (143 atoms): 38 s on one shared H100.", "rev-vdW-DF2 relaxation of a slab, 5 runs (112 to 143 atoms): 58 to 719 s each on 16 vCPUs (AMD EPYC, Intel Xeon).", "rev-vdW-DF2 single point on a slab, with a search for lower electronic states, 3 runs (112 to 143 atoms): 32 to 489 s each on 16 vCPUs (AMD EPYC).", "r²SCAN+rVV10 single point on a slab, with a search for lower electronic states, 2 runs (112 to 143 atoms): 96 to 337 s each on 16 vCPUs (AMD EPYC, Intel Xeon).", "optB88-vdW single point on a slab, with a search for lower electronic states, 2 runs (112 to 143 atoms): 53 to 73 s each on 16 vCPUs (AMD EPYC, Intel Xeon).", "RPBE single point on a slab, with a search for lower electronic states, 2 runs (112 to 143 atoms): 35 to 65 s each on 16 vCPUs (AMD EPYC).", "rev-vdW-DF2 force constants of an adsorbate by finite differences in the DFT code, 6 runs (143 atoms): 792 to 2,692 s each on 16 vCPUs (AMD EPYC, Intel Xeon)."]}